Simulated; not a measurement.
{"formula": "LaSb3O9", "space_group": "Cmcm", "property": "point defect", "of": {"defect": "O vacancy", "site": ["O", "16h", 0.196, 0.112, 0.0984]}, "method": {"name": "HSE06 supercell at one k-point, with the atoms held where r²SCAN left them after a search in PBEsol, and corrected for its size", "program": "VASP 6.6.1, with our DFT code for the band gap and the permittivities, and pydefect 0.10.1 for the correction", "known_error": "Seven anion vacancies' levels were 0.5 eV from measured ones on average."}, "notes": ["VASP then ran HSE06 on three of the defect's structures and on the perfect cell, with the atoms held. Those are the states that were stable in r²SCAN or might become so, and the hybrid hasn't tested any other charge. The valence-band top is the perfect cell's highest level, moved by r²SCAN's step from its k-point to the true top, and the gap of 3.5 eV is HSE06's by our DFT code. These values leave out spin–orbit coupling, which hardly changes the ground state's gap.", "The remaining notes are on the crystal's structure and ground state.", "The gap in r²SCAN is typically 20 to 30% too narrow, by our tests."], "caution": "Some of these results are doubtful; see the notes after them.", "structure": {"cell": {"a": 6.556, "b": 8.894, "c": 11.816}, "sites": [["La", "4c", 0, 0.2552, 0.25], ["Sb", "4a", 0, 0, 0], ["Sb", "8f", 0, 0.3783, 0.5917], ["O", "4c", 0, 0.5607, 0.25], ["O", "8f", 0, 0.1638, 0.6151], ["O", "8f", 0, 0.3961, 0.074], ["O", "16h", 0.196, 0.112, 0.0984]], "relaxed_in": "r²SCAN", "starting_structure": "a measured one from the Crystallography Open Database"}, "values": {"host_band_gap_eV": 3.51, "stable_charges": [2, 0], "further_charges_may_be_stable": true, "transition_levels": [{"charges": "+2/0", "above_valence_band_eV": 2.36, "below_conduction_band_eV": 1.16}]}, "ground_state": {"method": "r²SCAN", "program": "our DFT code", "energy_above_hull_meV_per_atom": 0, "magnetic_order": "none"}, "notes_on_the_results": {"notes": ["Charges from +2 to 0 were calculated, in a supercell of 104 atoms whose images lie 11.0 Å apart. There, at one mean-value k-point, away from Γ, VASP relaxed nine defect structures with PBEsol, and then, with r²SCAN, the best at each charge that the defect held. A relaxation stops, often at its first step in the second functional, once it is predicted to gain under 4 meV more in the first or 8 meV in the second, and that gain is counted. One that runs out of steps may have up to 50 meV left. The size correction (after Kumagai and Oba) uses a static permittivity of 12.7 to 19.9 by axis. Of three sites it is on the one that is lowest at a charge of +2, by 0.02 and 0.36 eV in PBEsol. Its other charges were started only there, and on another site its levels may differ. Of the five sites that O has, only three were calculated.", "As the Fermi level rises through the gap, the defect's charge goes from +2 to 0. (+2/0) lies 2.36 eV above the valence-band top and 1.16 eV below the conduction-band bottom. It takes more than one electron at once, but there the charge +1 lies 0.07 eV higher, so near that a negative U isn't shown. No negative state was found to be stable in the gap.", "Counting from the valence-band top, the study from r²SCAN's energies, in the same gap, has (+2/0) at 2.29 eV.", "At a charge of +2, its 2 nearest Sb (at first 2.00 Å away) move about 0.25 Å outwards. At a charge of 0, its 2 nearest Sb (at first 2.00 Å away) move by up to 0.1 Å outwards and 0.2 Å inwards.", "No run was made at a negative charge, since the search stops where PBEsol shows no level of the defect's own for more electrons, so such a state isn't ruled out.", "HSE06 often makes so wide a gap too narrow, by a few tenths of an eV or, in the widest, by over 2 eV, so levels may lie further from one edge or both than is given, and one just inside the true gap may be missed.", "The remaining notes are on the crystal's structure and ground state.", "The crystal's relaxation began in space group P2_1/m with 26 atoms in the primitive cell, and ended within 0.03 Å of the higher symmetry of space group Cmcm."]}, "run_times": {"this_property": ["Our DFT code, r²SCAN single point (26 atoms, 24 k-points): 29 s on 4 vCPUs (Intel Xeon).", "Our DFT code, r²SCAN single point (26 atoms, 120 k-points): 14 s on 16 vCPUs (AMD EPYC).", "Our DFT code, HSE06 single point (26 atoms, 24 k-points): 1.8 min on 16 vCPUs (AMD EPYC).", "Our DFT code, r²SCAN single point with band energies (26 atoms, 72 k-points, bands at 4 k-points): 9 s on 16 vCPUs (AMD EPYC).", "Our DFT code, r²SCAN DFPT Γ-point phonons, permittivity and Born charges with their ground state (26 atoms, 48 k-points, further k-points of its own for the field's response): 2.1 min on 16 vCPUs (AMD EPYC).", "pydefect, finite-size charge corrections, 10 runs: 2 to 4 s each on 4 vCPUs, summing to 28 s.", "Its runs, timed or not, include those on the perfect crystal, and the semilocal search for the defect's structures."]}}